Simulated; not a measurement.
{"formula": "Eu2Si5N8", "space_group": "Pmn2_1", "property": "effective masses", "method": {"name": "r²SCAN without spin–orbit coupling or phonons, as the bare bands' conductivity masses, averaged over each edge's carriers at 300 K", "program": "The DFT code and BoltzTraP2 26.3.1", "known_error": "We have no test on magnets or on bands as narrow as its holes', whose masses depend strongly on the functional, and whose real carriers often hop as small polarons."}, "notes": ["A carrier's mass is the harmonic mean over directions.", "The distance to the next band is the least at one k-point, among the states within 0.1 eV of the edge.", "A density-of-states mass is that of one band with both spins which would hold as many carriers.", "Spin–orbit coupling on its heavy atoms can change the masses markedly.", "The moments are held in their order, which a real crystal may have lost at 300 K. Another order, even of nearly the same energy, can halve or double a heavy mass.", "Values are capped at 50 mₑ. A heavier mass is only rough, and the interpolation's noise can make it far too light.", "r²SCAN puts europium's filled 4f states too high, so the holes here may be theirs where a real crystal's aren't.", "Coordinates of k are in the reciprocal axes of the conventional cell.", "The remaining notes are on the crystal's structure and ground state.", "r²SCAN can make the volume of a compound of divalent Eu 5% too small.", "r²SCAN puts europium's filled 4f states too high, so the real gap may be much wider than r²SCAN's.", "r²SCAN can choose the wrong magnetic order, or give one to a crystal that really has none."], "caution": "Some of these results are doubtful; see the notes after them.", "structure": {"cell": {"a": 5.696, "b": 6.81, "c": 9.323}, "sites": [["Eu", "2a", 0, 0.1123, 0], ["Eu", "2a", 0, 0.1235, 0.362], ["Si", "2a", 0, 0.5797, 0.905], ["Si", "2a", 0, 0.5978, 0.463], ["Si", "2a", 0, 0.9451, 0.6879], ["Si", "4b", 0.2482, 0.6664, 0.1826], ["N", "2a", 0, 0.4143, 0.5925], ["N", "2a", 0, 0.5749, 0.0938], ["N", "2a", 0, 0.8105, 0.8443], ["N", "2a", 0, 0.8274, 0.5257], ["N", "4b", 0.2486, 0.0867, 0.6943], ["N", "4b", 0.2496, 0.556, 0.3545]], "relaxed_in": "r²SCAN", "starting_structure": "a measured one from the Crystallography Open Database"}, "values": {"electron_mass_mₑ": 1.3, "electron_masses_by_direction_mₑ": {"along c": 0.62, "along a": 1.9, "along b": 9.8}, "electron_density_of_states_mass_mₑ": 1.6, "effective_density_of_conduction_states_at_300_K_per_cm3": 4.9e+19, "conduction_bottom_at": "Γ", "distance_to_the_next_conduction_band_of_its_spin_eV": 0.11, "distance_to_the_conduction_bottom_of_the_other_spin_eV": 0.73, "hole_mass_mₑ": 44, "hole_masses_by_direction_mₑ": {"along a": 20, "along c": "over 50", "along b": "over 50"}, "hole_density_of_states_mass_mₑ": 17, "effective_density_of_valence_states_at_300_K_per_cm3": 1.7e+21, "valence_top_at": "Γ", "distance_to_the_next_valence_band_of_its_spin_eV": 0.0, "distance_to_the_valence_top_of_the_other_spin_eV": 2.56}, "ground_state": {"method": "r²SCAN", "program": "dft", "energy_above_hull_meV_per_atom": 0, "magnetic_order": "ferromagnetic", "kind_of_order_is_decided_in_this_method": false}, "notes_on_the_results": {"notes": ["Holes, whose edge lies at Γ: 20.5 mₑ along a, 91 along c and 120 along b, with a harmonic mean of 44.2. Their density-of-states mass, that of one band with both spins which would hold as many carriers as all their valleys do, is 16.7 mₑ. At the edge's own wavevector, the next band of its spin lies 0.05 eV lower. Among the states within 0.1 eV of the edge, that vertical distance falls to zero. The other spin's edge lies about 2.56 eV lower.", "HSE06 puts the valence top near k = (0, 0.21, 0), so the holes' masses may differ from these.", "The gap of these bands, 0.61 eV, is well under HSE06's, 2.49, so their edges may be other states than the real ones, or have other shapes.", "The remaining notes are on the crystal's structure and ground state.", "The magnetic order is undecided, since the lowest states are too close to rank with confidence."]}, "run_times": {"this_property": ["r²SCAN single point with band energies, 6 runs (30 atoms, 120 k-points, spin-polarised): from 33 s (bands at 1 k-point) to 6.7 min (bands at 320 k-points) on 16 vCPUs (AMD EPYC), summing to 15 min.", "BoltzTraP2, band interpolation and Boltzmann transport (30 atoms, 31 bands, 414 irreducible k-points): 12 s on 4 vCPUs (AMD EPYC).", "Together these used 4.1 vCPU-hours."]}}